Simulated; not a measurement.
{"formula": "Ca2YNbO6", "space_group": "C2/m", "property": "band gap under pressure", "method": {"name": "r²SCAN, from cells of slightly less and more volume with the shape and atoms relaxed, at 0 K", "program": "dft", "known_error": "In our tests of r²SCAN on nine mostly stiff crystals without moments, the gap's dE/d ln V was on average 1.0 eV from the measured one and its dE/dP 7 meV per GPa, though a soft crystal's error per GPa can be many times that."}, "notes": ["The remaining notes are on the crystal's structure and ground state.", "In a wide-gap oxide of Ti, V, Nb, Ta, Mo or W, the gap in r²SCAN is typically 0 to 15% below the measured edge of absorption, by our tests."], "caution": "The crystal's structure or ground state is in some doubt; see the notes after the results.", "structure": {"cell": {"a": 9.787, "b": 5.775, "c": 5.695, "beta": 124.26}, "sites": [["Ca", "4i", 0.2479, 0, 0.7188], ["Y", "2a", 0, 0, 0], ["Nb", "2d", 0, 0.5, 0.5], ["O", "4i", 0.2697, 0, 0.1468], ["O", "8j", 0.0693, 0.2605, 0.336]], "relaxed_in": "r²SCAN", "starting_structure": "a calculated one from the Alexandria database"}, "values": {"gap_slope_with_pressure_meV_per_GPa": 14.7, "gap_slope_with_log_volume_eV": -2.25, "least_direct_gap_slope_with_log_volume_eV": -2.25, "hydrostatic_bulk_modulus_GPa": 153}, "ground_state": {"method": "r²SCAN", "program": "dft", "energy_above_hull_meV_per_atom": 41, "band_gap_eV": 3.78, "magnetic_order": "none"}, "notes_on_the_results": {"notes": ["With 2% less and more volume (steps of 0.02 in ln V), and the shape and atoms relaxed, the pressure changes by +3.18 and −2.92 GPa, which is a bulk modulus of 153 GPa. Each 1% of volume changes a by 0.35%, b by 0.38% and c by 0.24%, and the angles too.", "The r²SCAN gap changes by +45 meV when squeezed and by −45 meV when stretched, so dE/d ln V is −2.25 eV and dE/dP is 14.7 meV per GPa.", "The gap stays direct, so the least direct gap has nearly the same slope.", "The remaining notes are on the crystal's structure and ground state.", "Another structure of this formula, one from the Materials Project in space group P2_1/c, lies 31 meV per atom below the crystal."]}, "run_times": {"this_property": ["r²SCAN relaxation in a fixed cell, 7 runs (10 atoms, 300 k-points): from 6 s (1 step) to 20 s (4 steps) on 16 vCPUs (Intel Xeon), summing to 98 s.", "r²SCAN single point with band energies, 3 runs (10 atoms, 4×4×4 k-mesh, bands at 73 k-points): 15 to 16 s each on 4 vCPUs (Intel Xeon), summing to 46 s.", "Together these used 29 vCPU-minutes."]}}